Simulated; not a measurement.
{"material": "amorphous Ti₀.₆Zr₀.₄O₂ on InGaAs₂", "family": "amorphous insulators on silicon, germanium and other cubic channels", "design": {"channel": "InGaAs2", "host": "Ti", "guest": "Zr", "share": 0.4, "nitrogen": 0}, "what": "one periodic stack of amorphous Ti₀.₆Zr₀.₄O₂ and InGaAs₂(001), with two interfaces", "formula": "Ga24In24Ti28Zr19As40O106", "method": "A stack is periodic, with two abrupt interfaces on InGaAs₂(001), and has no native oxide, interlayer, hydrogen or fixed charge. Both of the channel's faces end in Ga and In. The insulator has just enough extra anions to take the electrons of the faces' cut bonds. The channel is an unstrained, ordered cell of eight atoms, and not a random alloy. The insulator was melted and quenched between the faces by the learned potential PET-MAD, with every mass set to 25 u, under restraints that keep the channel whole, its back bonds free of anions, the anions apart and the film unpolarised. Then r²SCAN relaxed it for up to about eight steps at one k-point, with the channel's inner planes held, and lined up the two sides by the potentials at their atoms. The insulator's edges are medians over 6 cells of the glass alone, which PET-MAD quenched and r²SCAN relaxed. They are from PBE0 with 1/ε∞ of exact exchange, in one snapshot of PET-MAD's zero-point and 300 K vibrations. The channel's edges are HSE06's at r²SCAN's lattice, with the valence edge raised as spin–orbit coupling raises r²SCAN's. The code is our DFT code, but for the channel's lattice and spin–orbit shift and the glass's ε∞, which are VASP's.", "check_against_measurements": {"summary": "This method failed its check, against internal photoemission from one group on 12 channels and photoemission from seven groups on silicon. Between channels, a change in the insulator's conduction edge over the channel's valence edge was 0.68 eV off (root mean square), where 0.5 was allowed and predicting no change gives 0.70. A change of insulator was 0.69 eV off for electrons, against 0.64, and 0.87 for holes, against 0.92. Without silica, both were about twice as far off as predicting no change. Against internal photoemission, the conduction edges of insulators other than silica lay 0.5 eV too low on silicon, on average, and 0.5 eV too high on germanium. Barriers for holes were 0.7 eV too high on average, and Al₂O₃'s and HfO₂'s on silicon 0.9 to 2.3 eV too high. Nine of the alloy channels weren't compared, SiGe among them. The channel's gap, which the barrier for electrons subtracts, is unchecked, as are the density, the permittivity and the bonds.", "properties": {}}, "caveats": ["The potential feels no long-range field, and it sets where the ions near the interface end up, and so the interface's dipole. Melting eight pairs again in r²SCAN moved their mean barriers by up to 0.7 eV, and the standard errors leave that out.", "A stack has a gap if r²SCAN gives it over 0.3 eV at its one k-point. The others are averaged in, and the mean is unsound if they are the majority.", "By our own rule, a cell is partly crystallised if its cations' strongest Bragg peak is over half a perfect crystal's. Glassy ones have 0.15 to 0.4 of it, and some lie between.", "The hybrid's gaps of these glasses can miss those of real films by about 2 eV either way. Silica's is 9.9 eV against a measured 8.9 (Afanas'ev and Stesmans, 2000)."], "this_stack": {"electron_barrier_ev": 2.06, "hole_barrier_ev": 2.389, "r2scan_gap_at_one_k_point_ev": 1.539}, "mean_of_all_stacks": {"electron_barrier_ev": 1.764, "hole_barrier_ev": 2.683, "percent_with_a_gap": 100.0}, "partly_crystallised": false, "strongest_bragg_peak_of_the_cations": 0.186, "mean_atom_of_the_channel_faces": {"bonds_to_insulator_anions": 2.062, "bonds_to_insulator_cations": 0.188, "bonds_along_the_face": 0.0, "share_with_under_four_bonds": 0.062}, "largest_force_left_ev_angstrom": 0.17, "quench_ps": 13.8, "structure_from_learned_potential": {"lattice_angstrom": [[11.782, 0.0, 0.0], [0.0, 11.782, 0.0], [0.0, 0.0, 32.305]], "sites_fractional": [["Ga", 0.0088, 0.0042, 0.4599], ["In", 0.2887, 0.3012, 0.4547], ["Ga", 0.028, 0.5188, 0.4548], ["In", 0.2472, 0.7385, 0.4592], ["Ga", 0.5239, 0.0425, 0.4626], ["In", 0.7411, 0.2372, 0.4534], ["Ga", 0.5008, 0.5047, 0.4522], ["In", 0.7231, 0.7338, 0.4548], ["As", 0.1209, 0.3793, 0.4099], ["As", 0.3924, 0.1388, 0.4136], ["As", 0.1221, 0.877, 0.414], ["As", 0.3849, 0.631, 0.4091], ["As", 0.6201, 0.3777, 0.4096], ["As", 0.8919, 0.1246, 0.4119], ["As", 0.6099, 0.887, 0.4146], ["As", 0.8881, 0.6305, 0.4137], ["Ga", 0.0015, 0.2502, 0.3651], ["In", 0.255, 0.0045, 0.3675], ["Ga", 0.0035, 0.7555, 0.3665], ["In", 0.2531, 0.5049, 0.3634], ["Ga", 0.5043, 0.2537, 0.3642], ["In", 0.7524, 0.0003, 0.3662], ["Ga", 0.5012, 0.7565, 0.3655], ["In", 0.7562, 0.5042, 0.3653], ["As", 0.1151, 0.125, 0.3191], ["As", 0.385, 0.375, 0.3191], ["As", 0.1151, 0.625, 0.3191], ["As", 0.385, 0.875, 0.3191], ["As", 0.6151, 0.125, 0.3191], ["As", 0.885, 0.375, 0.3191], ["As", 0.6151, 0.625, 0.3191], ["As", 0.885, 0.875, 0.3191], ["Ga", 0.0, 0.0, 0.2735], ["In", 0.25, 0.25, 0.2735], ["Ga", 0.0, 0.5, 0.2735], ["In", 0.25, 0.75, 0.2735], ["Ga", 0.5, 0.0, 0.2735], ["In", 0.75, 0.25, 0.2735], ["Ga", 0.5, 0.5, 0.2735], ["In", 0.75, 0.75, 0.2735], ["As", 0.1151, 0.375, 0.2279], ["As", 0.385, 0.125, 0.2279], ["As", 0.1151, 0.875, 0.2279], ["As", 0.385, 0.625, 0.2279], ["As", 0.6151, 0.375, 0.2279], ["As", 0.885, 0.125, 0.2279], ["As", 0.6151, 0.875, 0.2279], ["As", 0.885, 0.625, 0.2279], ["Ga", 0.0, 0.25, 0.1824], ["In", 0.25, 0.0, 0.1824], ["Ga", 0.0, 0.75, 0.1824], ["In", 0.25, 0.5, 0.1824], ["Ga", 0.5, 0.25, 0.1824], ["In", 0.75, 0.0, 0.1824], ["Ga", 0.5, 0.75, 0.1824], ["In", 0.75, 0.5, 0.1824], ["As", 0.1151, 0.125, 0.1368], ["As", 0.385, 0.375, 0.1368], ["As", 0.1151, 0.625, 0.1368], ["As", 0.385, 0.875, 0.1368], ["As", 0.6151, 0.125, 0.1368], ["As", 0.885, 0.375, 0.1368], ["As", 0.6151, 0.625, 0.1368], ["As", 0.885, 0.875, 0.1368], ["Ga", 0.9974, 0.0013, 0.0916], ["In", 0.2554, 0.2452, 0.0896], ["Ga", 0.9909, 0.5057, 0.0901], ["In", 0.2522, 0.7484, 0.0901], ["Ga", 0.5012, 0.0002, 0.0893], ["In", 0.7518, 0.2512, 0.0896], ["Ga", 0.5026, 0.5007, 0.0891], ["In", 0.7474, 0.7528, 0.0865], ["As", 0.1139, 0.3764, 0.0468], ["As", 0.3835, 0.1205, 0.0381], ["As", 0.1107, 0.8762, 0.0479], ["As", 0.3874, 0.6269, 0.0427], ["As", 0.6175, 0.375, 0.0431], ["As", 0.882, 0.1201, 0.0423], ["As", 0.6044, 0.8797, 0.04], ["As", 0.8749, 0.6165, 0.0377], ["Ga", 0.0125, 0.2414, 0.0037], ["In", 0.2398, 0.9885, 0.9958], ["Ga", 0.027, 0.7246, 0.0019], ["In", 0.2455, 0.4977, 0.001], ["Ga", 0.524, 0.232, 0.996], ["In", 0.7346, 0.0077, 0.9916], ["Ga", 0.4498, 0.7815, 0.9911], ["In", 0.7096, 0.5112, 0.9858], ["Zr", 0.275, 0.2055, 0.8192], ["Ti", 0.0266, 0.5438, 0.8746], ["O", 0.9253, 0.9118, 0.4928], ["O", 0.6361, 0.0086, 0.6503], ["O", 0.0356, 0.7919, 0.9498], ["O", 0.3062, 0.0425, 0.7792], ["O", 0.4227, 0.4706, 0.596], ["Ti", 0.6607, 0.2543, 0.9211], ["O", 0.2758, 0.765, 0.6314], ["O", 0.1394, 0.6078, 0.4812], ["O", 0.7889, 0.2786, 0.514], ["O", 0.1301, 0.0212, 0.9447], ["Zr", 0.9049, 0.8308, 0.5452], ["O", 0.0598, 0.2415, 0.9512], ["O", 0.6345, 0.329, 0.87], ["Ti", 0.5343, 0.1476, 0.6584], ["Ti", 0.7407, 0.9852, 0.6973], ["O", 0.0978, 0.9514, 0.7917], ["O", 0.7626, 0.1577, 0.8951], ["Zr", 0.0665, 0.2476, 0.6952], ["Zr", 0.4859, 0.0677, 0.7569], ["Ti", 0.3478, 0.7513, 0.5631], ["O", 0.6261, 0.1561, 0.8012], ["O", 0.7283, 0.3164, 0.7548], ["O", 0.6014, 0.221, 0.6178], ["Ti", 0.2688, 0.1523, 0.6245], ["Ti", 0.1303, 0.1931, 0.5329], ["O", 0.9911, 0.6838, 0.548], ["O", 0.1024, 0.0632, 0.7223], ["O", 0.3921, 0.8598, 0.8653], ["O", 0.7799, 0.509, 0.5234], ["Ti", 0.4425, 0.5295, 0.9291], ["Ti", 0.3881, 0.3866, 0.6477], ["Ti", 0.9229, 0.249, 0.6056], ["O", 0.8396, 0.0475, 0.7368], ["O", 0.617, 0.0357, 0.5668], ["O", 0.508, 0.7031, 0.657], ["O", 0.2182, 0.2183, 0.6707], ["Zr", 0.5193, 0.7705, 0.8923], ["O", 0.228, 0.3131, 0.8726], ["Ti", 0.4653, 0.0245, 0.5596], ["O", 0.3287, 0.7898, 0.5114], ["O", 0.9993, 0.2558, 0.557], ["O", 0.9064, 0.8687, 0.8652], ["O", 0.4146, 0.4385, 0.8762], ["Ti", 0.2565, 0.4681, 0.839], ["O", 0.3822, 0.5538, 0.7349], ["Zr", 0.2034, 0.7331, 0.9297], ["O", 0.4642, 0.1853, 0.5478], ["O", 0.3277, 0.2908, 0.6034], ["O", 0.5017, 0.4921, 0.6665], ["O", 0.3648, 0.5914, 0.8347], ["O", 0.7008, 0.536, 0.8333], ["O", 0.2859, 0.3752, 0.7986], ["Zr", 0.6467, 0.216, 0.5532], ["Ti", 0.8726, 0.3964, 0.5356], ["O", 0.2295, 0.6478, 0.5597], ["O", 0.449, 0.9849, 0.507], ["O", 0.2138, 0.576, 0.786], ["Zr", 0.7181, 0.4805, 0.7744], ["Zr", 0.785, 0.4827, 0.8892], ["O", 0.2279, 0.082, 0.8621], ["O", 0.2105, 0.0011, 0.6414], ["O", 0.088, 0.4576, 0.832], ["Ti", 0.2236, 0.5093, 0.736], ["O", 0.5452, 0.8161, 0.9489], ["O", 0.5777, 0.3694, 0.5428], ["O", 0.6288, 0.1381, 0.4868], ["O", 0.3087, 0.8399, 0.9715], ["O", 0.4492, 0.2668, 0.6777], ["O", 0.1006, 0.2038, 0.7998], ["O", 0.4339, 0.019, 0.6997], ["O", 0.5564, 0.5953, 0.891], ["O", 0.8566, 0.9626, 0.9508], ["O", 0.4857, 0.6702, 0.5648], ["Zr", 0.9823, 0.9313, 0.9156], ["Ti", 0.5225, 0.5374, 0.8392], ["Ti", 0.8098, 0.7601, 0.8493], ["O", 0.5509, 0.934, 0.7841], ["Zr", 0.6263, 0.7907, 0.7688], ["O", 0.7532, 0.7446, 0.5183], ["O", 0.096, 0.1061, 0.4893], ["O", 0.6729, 0.8006, 0.8701], ["O", 0.6367, 0.1139, 0.7199], ["Ti", 0.5092, 0.6172, 0.7058], ["O", 0.8963, 0.6233, 0.8612], ["O", 0.2866, 0.1863, 0.9374], ["O", 0.3217, 0.4298, 0.9478], ["O", 0.119, 0.4591, 0.5774], ["O", 0.9519, 0.4522, 0.9067], ["O", 0.643, 0.1495, 0.9706], ["O", 0.2518, 0.8607, 0.7047], ["Ti", 0.1031, 0.584, 0.5403], ["Zr", 0.9971, 0.3645, 0.7878], ["O", 0.427, 0.2188, 0.8616], ["O", 0.7448, 0.367, 0.941], ["O", 0.4144, 0.0807, 0.6232], ["O", 0.9923, 0.1503, 0.6469], ["O", 0.0018, 0.9285, 0.5833], ["O", 0.3987, 0.8951, 0.5868], ["O", 0.4036, 0.4177, 0.4848], ["Ti", 0.1426, 0.1534, 0.9154], ["O", 0.6435, 0.5976, 0.7359], ["Ti", 0.2076, 0.9517, 0.7489], ["O", 0.5469, 0.4169, 0.8004], ["O", 0.114, 0.3892, 0.7347], ["O", 0.5296, 0.679, 0.8095], ["Ti", 0.1572, 0.7314, 0.6677], ["O", 0.1515, 0.848, 0.8851], ["O", 0.9496, 0.2387, 0.7432], ["O", 0.2484, 0.2869, 0.5175], ["O", 0.0438, 0.8322, 0.6703], ["O", 0.0016, 0.1022, 0.8843], ["O", 0.1898, 0.1214, 0.576], ["O", 0.9986, 0.456, 0.5063], ["O", 0.8468, 0.9771, 0.6534], ["O", 0.6613, 0.5772, 0.5993], ["O", 0.4277, 0.2146, 0.7838], ["O", 0.8514, 0.1168, 0.8096], ["Ti", 0.5213, 0.591, 0.617], ["O", 0.5946, 0.6072, 0.4785], ["Zr", 0.2487, 0.9201, 0.8429], ["Zr", 0.6587, 0.6157, 0.5384], ["O", 0.0158, 0.3602, 0.6488], ["Zr", 0.0271, 0.9751, 0.6396], ["O", 0.8429, 0.3747, 0.5913], ["O", 0.5361, 0.5374, 0.9711], ["O", 0.4726, 0.7489, 0.7365], ["O", 0.2543, 0.4528, 0.6649], ["Zr", 0.3598, 0.6855, 0.7815], ["Ti", 0.5381, 0.2715, 0.8253], ["O", 0.7795, 0.7661, 0.7951], ["Ti", 0.3579, 0.2989, 0.9099], ["Zr", 0.9961, 0.08, 0.7733], ["O", 0.8059, 0.1453, 0.5896], ["O", 0.15, 0.6365, 0.981], ["Zr", 0.4099, 0.3507, 0.5483], ["O", 0.7611, 0.5895, 0.932], ["O", 0.6958, 0.8539, 0.7158], ["O", 0.8929, 0.3227, 0.8403], ["O", 0.0809, 0.6164, 0.6383], ["O", 0.2698, 0.8263, 0.788], ["O", 0.3708, 0.6674, 0.9267], ["O", 0.8848, 0.4808, 0.772], ["Ti", 0.8794, 0.1797, 0.8608], ["Ti", 0.7435, 0.1693, 0.7634], ["O", 0.1722, 0.6334, 0.7118], ["Ti", 0.7423, 0.0029, 0.6071], ["O", 0.5034, 0.2895, 0.9412], ["Zr", 0.352, 0.9151, 0.6538], ["Ti", 0.1188, 0.4728, 0.6321], ["O", 0.7746, 0.874, 0.5831], ["O", 0.1636, 0.6, 0.8913]]}, "structure_after_r2scan": {"lattice_angstrom": [[11.782, 0.0, 0.0], [0.0, 11.782, 0.0], [0.0, 0.0, 32.305]], "sites_fractional": [["Ga", 0.0044, 0.9954, 0.4594], ["In", 0.2845, 0.295, 0.4548], ["Ga", 0.0235, 0.5113, 0.4551], ["In", 0.2438, 0.7286, 0.4598], ["Ga", 0.5206, 0.0324, 0.4629], ["In", 0.7363, 0.2288, 0.4542], ["Ga", 0.4974, 0.497, 0.4531], ["In", 0.7199, 0.7253, 0.4553], ["As", 0.1179, 0.3735, 0.4099], ["As", 0.3914, 0.1348, 0.4139], ["As", 0.121, 0.8702, 0.4144], ["As", 0.3841, 0.6259, 0.4095], ["As", 0.6184, 0.3722, 0.4103], ["As", 0.8897, 0.1211, 0.4122], ["As", 0.6082, 0.8802, 0.4149], ["As", 0.8866, 0.6276, 0.414], ["Ga", 0.9989, 0.2472, 0.3648], ["In", 0.2528, 0.0018, 0.368], ["Ga", 0.002, 0.7529, 0.3662], ["In", 0.2502, 0.5015, 0.3638], ["Ga", 0.502, 0.251, 0.3643], ["In", 0.7497, 0.9973, 0.3665], ["Ga", 0.4994, 0.7532, 0.3654], ["In", 0.754, 0.5014, 0.3658], ["As", 0.1151, 0.125, 0.3191], ["As", 0.385, 0.375, 0.3191], ["As", 0.1151, 0.625, 0.3191], ["As", 0.385, 0.875, 0.3191], ["As", 0.6151, 0.125, 0.3191], ["As", 0.885, 0.375, 0.3191], ["As", 0.6151, 0.625, 0.3191], ["As", 0.885, 0.875, 0.3191], ["Ga", 0.0, 0.0, 0.2735], ["In", 0.25, 0.25, 0.2735], ["Ga", 0.0, 0.5, 0.2735], ["In", 0.25, 0.75, 0.2735], ["Ga", 0.5, 0.0, 0.2735], ["In", 0.75, 0.25, 0.2735], ["Ga", 0.5, 0.5, 0.2735], ["In", 0.75, 0.75, 0.2735], ["As", 0.1151, 0.375, 0.2279], ["As", 0.385, 0.125, 0.2279], ["As", 0.1151, 0.875, 0.2279], ["As", 0.385, 0.625, 0.2279], ["As", 0.6151, 0.375, 0.2279], ["As", 0.885, 0.125, 0.2279], ["As", 0.6151, 0.875, 0.2279], ["As", 0.885, 0.625, 0.2279], ["Ga", 0.0, 0.25, 0.1824], ["In", 0.25, 0.0, 0.1824], ["Ga", 0.0, 0.75, 0.1824], ["In", 0.25, 0.5, 0.1824], ["Ga", 0.5, 0.25, 0.1824], ["In", 0.75, 0.0, 0.1824], ["Ga", 0.5, 0.75, 0.1824], ["In", 0.75, 0.5, 0.1824], ["As", 0.1151, 0.125, 0.1368], ["As", 0.385, 0.375, 0.1368], ["As", 0.1151, 0.625, 0.1368], ["As", 0.385, 0.875, 0.1368], ["As", 0.6151, 0.125, 0.1368], ["As", 0.885, 0.375, 0.1368], ["As", 0.6151, 0.625, 0.1368], ["As", 0.885, 0.875, 0.1368], ["Ga", 0.0009, 0.9973, 0.0914], ["In", 0.2557, 0.2434, 0.0902], ["Ga", 0.9897, 0.5065, 0.0911], ["In", 0.2495, 0.7514, 0.0899], ["Ga", 0.5015, 0.999, 0.0894], ["In", 0.7518, 0.2501, 0.0905], ["Ga", 0.5013, 0.5006, 0.0899], ["In", 0.7481, 0.752, 0.0866], ["As", 0.1088, 0.3721, 0.0492], ["As", 0.3825, 0.1161, 0.0396], ["As", 0.1148, 0.8797, 0.0452], ["As", 0.383, 0.6234, 0.0436], ["As", 0.6124, 0.3703, 0.0449], ["As", 0.8777, 0.114, 0.0445], ["As", 0.6016, 0.8756, 0.0401], ["As", 0.8743, 0.6128, 0.0392], ["Ga", 0.0062, 0.2366, 0.0075], ["In", 0.2461, 0.994, 0.9899], ["Ga", 0.0268, 0.7214, 0.0039], ["In", 0.241, 0.49, 0.0032], ["Ga", 0.5185, 0.2288, 0.9973], ["In", 0.7328, 0.0066, 0.9929], ["Ga", 0.4422, 0.7743, 0.9925], ["In", 0.6974, 0.5106, 0.9901], ["Zr", 0.2568, 0.1781, 0.8217], ["Ti", 0.0108, 0.5433, 0.8749], ["O", 0.9233, 0.9039, 0.4936], ["O", 0.6252, 0.9876, 0.6506], ["O", 0.0306, 0.7786, 0.9503], ["O", 0.2902, 0.0145, 0.7792], ["O", 0.4159, 0.4523, 0.5967], ["Ti", 0.6543, 0.2489, 0.9219], ["O", 0.2693, 0.7473, 0.632], ["O", 0.1352, 0.5988, 0.4818], ["O", 0.7852, 0.2658, 0.5151], ["O", 0.1201, 0.0095, 0.9449], ["Zr", 0.902, 0.8205, 0.5453], ["O", 0.0519, 0.234, 0.9552], ["O", 0.6099, 0.2818, 0.8687], ["Ti", 0.5257, 0.1272, 0.659], ["Ti", 0.727, 0.9654, 0.6978], ["O", 0.0798, 0.9287, 0.7905], ["O", 0.7713, 0.1594, 0.9028], ["Zr", 0.0588, 0.2291, 0.6952], ["Zr", 0.4689, 0.0433, 0.7571], ["Ti", 0.3444, 0.734, 0.5639], ["O", 0.6006, 0.123, 0.8017], ["O", 0.7135, 0.2895, 0.7614], ["O", 0.5949, 0.1993, 0.6188], ["Ti", 0.2605, 0.1357, 0.6236], ["Ti", 0.1265, 0.1812, 0.5324], ["O", 0.9875, 0.6727, 0.549], ["O", 0.0884, 0.0438, 0.7219], ["O", 0.3791, 0.8329, 0.8671], ["O", 0.7743, 0.4967, 0.5236], ["Ti", 0.4312, 0.5062, 0.9313], ["Ti", 0.3807, 0.3666, 0.6483], ["Ti", 0.9166, 0.234, 0.6055], ["O", 0.8239, 0.0283, 0.7388], ["O", 0.6105, 0.018, 0.5666], ["O", 0.5071, 0.6768, 0.6576], ["O", 0.2103, 0.2016, 0.6704], ["Zr", 0.5082, 0.7478, 0.894], ["O", 0.1998, 0.2697, 0.8827], ["Ti", 0.4584, 0.0082, 0.5591], ["O", 0.3276, 0.7744, 0.5124], ["O", 0.9956, 0.24, 0.5578], ["O", 0.8939, 0.8813, 0.8656], ["O", 0.3934, 0.423, 0.8776], ["Ti", 0.2396, 0.4689, 0.8402], ["O", 0.3796, 0.5236, 0.7358], ["Zr", 0.1996, 0.7217, 0.9309], ["O", 0.4572, 0.1689, 0.5483], ["O", 0.3188, 0.2761, 0.6036], ["O", 0.4992, 0.467, 0.6664], ["O", 0.3541, 0.5842, 0.837], ["O", 0.6875, 0.5089, 0.8357], ["O", 0.2671, 0.3509, 0.8097], ["Zr", 0.6413, 0.1987, 0.553], ["Ti", 0.8682, 0.385, 0.5359], ["O", 0.2257, 0.6317, 0.5607], ["O", 0.4446, 0.9705, 0.5063], ["O", 0.2107, 0.5486, 0.786], ["Zr", 0.7089, 0.4557, 0.7773], ["Zr", 0.7635, 0.5155, 0.896], ["O", 0.2213, 0.0513, 0.8618], ["O", 0.1997, 0.9863, 0.6409], ["O", 0.0719, 0.4524, 0.8339], ["Ti", 0.2202, 0.4898, 0.7327], ["O", 0.5351, 0.8019, 0.949], ["O", 0.573, 0.3514, 0.5444], ["O", 0.6253, 0.1273, 0.4879], ["O", 0.3034, 0.8321, 0.9705], ["O", 0.4398, 0.2467, 0.6783], ["O", 0.0864, 0.1811, 0.8014], ["O", 0.423, 0.9993, 0.6988], ["O", 0.5527, 0.5692, 0.8929], ["O", 0.8556, 0.9538, 0.9537], ["O", 0.4824, 0.6525, 0.5658], ["Zr", 0.9804, 0.9223, 0.9182], ["Ti", 0.5072, 0.5149, 0.8406], ["Ti", 0.8029, 0.7703, 0.8488], ["O", 0.5299, 0.9055, 0.7828], ["Zr", 0.6158, 0.7671, 0.7682], ["O", 0.7509, 0.7356, 0.5189], ["O", 0.093, 0.0967, 0.4886], ["O", 0.6628, 0.7794, 0.8712], ["O", 0.6218, 0.0914, 0.7205], ["Ti", 0.5052, 0.5899, 0.7059], ["O", 0.881, 0.6328, 0.863], ["O", 0.2823, 0.1584, 0.9433], ["O", 0.3093, 0.4107, 0.9506], ["O", 0.108, 0.4464, 0.5777], ["O", 0.9282, 0.4607, 0.9078], ["O", 0.6408, 0.1504, 0.9728], ["O", 0.2419, 0.844, 0.7039], ["Ti", 0.0981, 0.5716, 0.5404], ["Zr", 0.9941, 0.3458, 0.7888], ["O", 0.4024, 0.2018, 0.863], ["O", 0.7168, 0.3826, 0.9369], ["O", 0.405, 0.0644, 0.6231], ["O", 0.9837, 0.1349, 0.6471], ["O", 0.9969, 0.9152, 0.5848], ["O", 0.3932, 0.8788, 0.5874], ["O", 0.4016, 0.4078, 0.4856], ["Ti", 0.1294, 0.1526, 0.9166], ["O", 0.637, 0.5743, 0.7381], ["Ti", 0.1904, 0.9288, 0.7487], ["O", 0.5279, 0.3954, 0.8026], ["O", 0.1116, 0.3706, 0.7354], ["O", 0.5214, 0.6543, 0.809], ["Ti", 0.1521, 0.7169, 0.6685], ["O", 0.1389, 0.8267, 0.885], ["O", 0.9444, 0.2223, 0.7437], ["O", 0.2437, 0.2771, 0.5175], ["O", 0.0358, 0.8153, 0.6717], ["O", 0.9986, 0.0942, 0.8862], ["O", 0.1885, 0.1039, 0.5737], ["O", 0.9938, 0.445, 0.5061], ["O", 0.8367, 0.9632, 0.6551], ["O", 0.6593, 0.5581, 0.5991], ["O", 0.4046, 0.1889, 0.7843], ["O", 0.8361, 0.099, 0.8113], ["Ti", 0.5193, 0.5683, 0.6171], ["O", 0.5914, 0.5993, 0.4796], ["Zr", 0.2379, 0.8932, 0.8423], ["Zr", 0.6557, 0.6063, 0.539], ["O", 0.0102, 0.3438, 0.6493], ["Zr", 0.0171, 0.9589, 0.6415], ["O", 0.8397, 0.3616, 0.5917], ["O", 0.523, 0.5201, 0.9736], ["O", 0.4624, 0.7222, 0.735], ["O", 0.2483, 0.4369, 0.6668], ["Zr", 0.3515, 0.6631, 0.7801], ["Ti", 0.5153, 0.2466, 0.8252], ["O", 0.7696, 0.7666, 0.7948], ["Ti", 0.3431, 0.2745, 0.9133], ["Zr", 0.9798, 0.0609, 0.7729], ["O", 0.7989, 0.1302, 0.5897], ["O", 0.1479, 0.6296, 0.9827], ["Zr", 0.4049, 0.335, 0.5483], ["O", 0.7476, 0.6141, 0.9419], ["O", 0.6853, 0.8323, 0.7156], ["O", 0.8993, 0.3013, 0.8404], ["O", 0.0745, 0.5971, 0.6421], ["O", 0.2553, 0.799, 0.787], ["O", 0.3639, 0.6467, 0.9281], ["O", 0.8744, 0.4571, 0.7738], ["Ti", 0.8748, 0.165, 0.8622], ["Ti", 0.7234, 0.1413, 0.7673], ["O", 0.1791, 0.6238, 0.714], ["Ti", 0.7339, 0.9885, 0.6077], ["O", 0.4915, 0.2786, 0.9422], ["Zr", 0.342, 0.9007, 0.6532], ["Ti", 0.1126, 0.4557, 0.6325], ["O", 0.7715, 0.8611, 0.584], ["O", 0.1542, 0.5831, 0.8919]]}, "definitions": "The barrier for holes is the channel's valence edge less the insulator's, and that for electrons is the insulator's conduction edge less the channel's. By our own rule, the glass's valence edge passes over one filled level for every 20 anions, which in oxides usually puts it 0.2 to 0.7 eV under the highest, and with nitrogen can put it further. Its conduction edge passes over up to as many empty levels that are spread over fewer than ten atoms.", "run_times": ["r²SCAN and HSE06 on the channel's crystal in our DFT code (8 atoms): 279 s on 16 vCPUs (AMD EPYC).", "melt, quench and vibrations of the glass with PET-MAD, 6 runs (105 atoms): 2,243 to 2,755 s each on 4 vCPUs (AMD EPYC).", "r²SCAN relaxation of the glass in our DFT code, 6 runs (105 atoms): 144 to 437 s each on 16 vCPUs (AMD EPYC, Intel Xeon).", "levels of the glass in our DFT code, once with HSE06 and twice with dielectric-dependent PBE0, 6 runs (105 atoms): 324 to 544 s each on 16 vCPUs (AMD EPYC, Intel Xeon).", "melt and quench of the insulator on the channel with PET-MAD, 10 runs (241 atoms): 635 to 1,289 s each on 16 vCPUs (AMD EPYC, Intel Xeon).", "r²SCAN relaxation of the stack in our DFT code, 10 runs (241 atoms): 327 to 1,327 s each on 16 vCPUs (AMD EPYC, Intel Xeon)."]}